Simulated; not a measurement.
{"material": "PdSn₄ on Si(111)", "family": "metallic compounds on silicon and germanium", "design": {"semiconductor": "Si", "face": "(111)", "contact": "PdSn4"}, "name": "PdSn₄ on Si(111)", "semiconductor": "Si", "semiconductor_face": "(111)", "contact": "PdSn4", "contact_structure": "relaxed from COD 1536196", "contact_space_group": "Ccce", "spin": "none, so any magnetic order is left out", "terminating_element": null, "segregated_element": null, "method": "Periodic cells of alternating semiconductor and contact, each with two interfaces and its own orientation of the contact, which takes the strain. The learned potential PET-MAD chose each cell's endings and arrangement. Our DFT code then relaxed all but the semiconductor's middle in r²SCAN (with that build's own PAW datasets, at 480 eV). That build's own runs of the bulk crystals set its energies and levels against tables of the crystals' lattices, energies of formation and HSE06 band edges. Those tables and the comparison with measurements were made beforehand, with older builds of our DFT code. The potential searched the cell twice, on slabs with 6 and with 12 Å of the contact, and the first structure was kept unless the second was over 0.02 J/m² lower by that potential. A barrier joins r²SCAN's Fermi level to the bulk's HSE06 band edges through the electrostatic potential in that middle, with spin–orbit coupling in the valence edge. It and the interface energy are means of the cell's two interfaces. The interface energy is against the bulk semiconductor and the strained contact, whose strain energy is the learned potential's, at the chemical potentials given, which are in the middle of any range that is left free, and against the pure element for any added atoms. That with no reservoir has each cell at the potentials that favour it least, of those that the two crystals allow. A relaxation has settled once its forces are under 0.12 eV/Å and the next step promises under 0.03 eV, or once they are under 0.35 eV/Å and two steps have gained under 0.03 eV.", "check_against_measurements": {"summary": "This method failed its comparison with measurements on such contacts. Against published barriers of 12 compound contacts on Si and Ge, half of them sputtered nitrides and most with one reading, it was 0.30 eV off (root mean square). The difference between two contacts was 0.36 eV off, which is worse than the 0.26 eV of predicting none, and had the right sign in only 7 of 18 pairs that differ by 0.2 eV or more. Three of the nitrides, including the worst miss, had an amorphous layer at the interface, which the calculation lacks, but it fails without them too. SiGe and interface energies are unchecked. So these values are this method's, and aren't known to be a real contact's.", "properties": {}}, "notes": ["with one cell, the barrier is that of the arrangement found, and another search could give a different one", "every interface is clean and at 0 K; the search lets the outer 3 to 4 Å of each crystal mix, which for a reactive metal can take up most or all of the contact, as that may be only 11 Å thick", "the search is short and can miss the lowest arrangement, and the barriers have no image lowering or band bending", "the k-mesh is shifted to leave out the zone's centre, so states at a band's very edge aren't sampled; a negative barrier means that the Fermi level lies in the band, and its size is rough", "VASP supplied the band edges' small steps from the k-mesh to the true extrema, and the spin–orbit shift"], "caution": "Some of these results are doubtful; see the notes after them.", "electron_barrier_eV": 0.79, "hole_barrier_eV": 0.33, "hse06_band_gap_eV": 1.12, "interface_energy_J_per_m2": 0.53, "interface_energy_with_no_reservoir_J_per_m2": 0.6, "values_are": "means over the cells", "cells_without_a_result": 0, "barrier_standard_error_eV": 0.14, "barrier_standard_error_is": "from the 0.14 eV by which such a contact's cells usually scatter", "chemical_potentials_against_the_elements_eV": {"Si": 0.0, "Pd": -0.63, "Sn": -0.16}, "cells": [{"contact_face": "(001)", "contact_strains_percent": [2.6, -0.1], "area_angstrom2": 38.4, "formula": "Pd6Si48Sn22", "electron_barrier_eV": 0.79, "hole_barrier_eV": 0.33, "interface_energy_J_per_m2": 0.53, "rough_electron_barriers_at_the_semiconductors_upper_and_lower_faces_from_the_field_in_its_middle_eV": [0.88, 0.7], "k_mesh": [6, 6, 1], "largest_force_eV_per_angstrom": 0.071, "relaxation_settled": true, "thickest_mixed_layer_angstrom": 0.0, "contact_atoms": 28, "contact_atoms_over_3.6_angstrom_from_the_semiconductors": 21, "structure_from_the_learned_potential": {"lattice_angstrom": [[0.0, 6.662, 0.0], [-5.77, -3.331, 0.0], [-0.109, -1.566, 43.431]], "species": ["Sn", "Sn", "Pd", "Sn", "Sn", "Sn", "Si", "Si", "Si", "Si", "Si", "Si", "Si", "Si", "Si", "Si", "Si", "Si", "Si", "Si", "Si", "Si", "Si", "Si", "Si", "Si", "Si", "Si", "Si", "Si", "Si", "Si", "Si", "Si", "Si", "Si", "Si", "Si", "Si", "Si", "Si", "Si", "Si", "Si", "Si", "Si", "Si", "Si", "Si", "Si", "Si", "Si", "Si", "Si", "Sn", "Pd", "Sn", "Sn", "Pd", "Sn", "Sn", "Sn", "Sn", "Pd", "Sn", "Sn", "Sn", "Sn", "Pd", "Sn", "Sn", "Sn", "Sn", "Pd", "Sn", "Sn"], "cartesian_positions_angstrom": [[-1.41, 3.594, -16.321], [-0.818, 0.527, -16.21], [-3.948, 4.026, -15.399], [-2.319, -0.856, -14.038], [-5.383, -0.712, -14.014], [-3.818, 1.801, -13.944], [-1.935, 5.563, -11.425], [-5.738, -1.088, -11.416], [-3.832, 2.195, -11.369], [-5.765, 3.339, -10.659], [-1.908, 3.336, -10.642], [-3.834, -0.006, -10.553], [0.0, 6.668, -8.278], [-1.913, 3.34, -8.267], [-3.838, -0.004, -8.211], [0.003, 4.45, -7.464], [-1.912, 1.119, -7.464], [-3.843, 4.431, -7.462], [-1.923, 1.11, -5.104], [-3.846, -2.221, -5.104], [-0.0, 4.442, -5.104], [0.0, 2.221, -4.318], [-1.923, -1.11, -4.318], [-3.846, 2.221, -4.318], [0.0, 2.221, -1.963], [-1.923, -1.11, -1.963], [-3.846, 2.221, -1.963], [-3.846, 0.0, -1.178], [0.0, 6.662, -1.178], [-1.923, 3.331, -1.178], [-3.846, 0.0, 1.178], [0.0, 6.662, 1.178], [-1.923, 3.331, 1.178], [-1.923, 1.11, 1.963], [-3.846, -2.221, 1.963], [0.0, 4.442, 1.963], [-1.923, 1.11, 4.318], [-3.846, -2.221, 4.318], [0.0, 4.442, 4.318], [0.0, 2.221, 5.104], [-1.923, -1.11, 5.104], [-3.846, 2.221, 5.104], [-0.018, 2.21, 7.456], [-3.853, 2.22, 7.461], [-1.916, 5.554, 7.469], [-3.862, -0.012, 8.214], [-1.934, 3.33, 8.251], [-5.762, 3.334, 8.286], [-3.85, -0.037, 10.558], [-1.952, 3.346, 10.62], [-5.733, -3.309, 10.674], [-1.959, 1.103, 11.341], [-5.757, 1.089, 11.355], [-3.808, -2.182, 11.568], [-2.612, 0.621, 13.853], [-3.07, 4.612, 13.869], [-0.418, 4.542, 13.957], [-5.584, -2.339, 14.469], [-4.141, 2.168, 15.497], [-2.83, 4.467, 16.524], [-5.185, -0.161, 16.616], [-0.035, 6.307, 17.556], [-2.367, 1.507, 17.526], [-1.159, 3.919, 18.61], [-4.3, 0.428, 19.72], [-3.832, 4.095, 19.661], [-0.92, 5.747, 20.751], [-1.462, 2.101, 20.72], [-4.073, 2.275, 21.801], [-5.245, -0.084, 22.877], [-2.91, 4.6, 22.905], [-0.023, 6.282, 23.931], [-2.367, 1.558, 23.908], [-1.166, 3.909, 25.006], [-4.318, 0.495, 26.071], [-3.822, 4.211, 25.942]]}, "structure_relaxed_in_r2scan": {"lattice_angstrom": [[0.0, 6.662, 0.0], [-5.77, -3.331, 0.0], [-0.112, -1.553, 43.476]], "species": ["Sn", "Sn", "Pd", "Sn", "Sn", "Sn", "Si", "Si", "Si", "Si", "Si", "Si", "Si", "Si", "Si", "Si", "Si", "Si", "Si", "Si", "Si", "Si", "Si", "Si", "Si", "Si", "Si", "Si", "Si", "Si", "Si", "Si", "Si", "Si", "Si", "Si", "Si", "Si", "Si", "Si", "Si", "Si", "Si", "Si", "Si", "Si", "Si", "Si", "Si", "Si", "Si", "Si", "Si", "Si", "Sn", "Pd", "Sn", "Sn", "Pd", "Sn", "Sn", "Sn", "Sn", "Pd", "Sn", "Sn", "Sn", "Sn", "Pd", "Sn", "Sn", "Sn", "Sn", "Pd", "Sn", "Sn"], "cartesian_positions_angstrom": [[-1.393, 3.63, -16.292], [-0.861, 0.555, -16.234], [-3.97, 4.021, -15.413], [-2.331, -0.845, -14.038], [-5.37, -0.783, -13.986], [-3.834, 1.831, -13.926], [-1.955, 5.571, -11.418], [-5.752, -1.084, -11.391], [-3.845, 2.198, -11.346], [-5.774, 3.336, -10.653], [-1.918, 3.343, -10.636], [-3.844, -0.002, -10.539], [-0.003, 6.665, -8.275], [-1.918, 3.342, -8.262], [-3.84, -0.001, -8.201], [0.001, 4.449, -7.462], [-1.908, 1.119, -7.462], [-3.844, 4.43, -7.462], [-1.923, 1.11, -5.104], [-3.846, -2.221, -5.104], [0.0, 4.442, -5.104], [0.0, 2.221, -4.318], [-1.923, -1.11, -4.318], [-3.846, 2.221, -4.318], [0.0, 2.221, -1.963], [-1.923, -1.11, -1.963], [-3.846, 2.221, -1.963], [-3.846, 0.0, -1.178], [0.0, 6.662, -1.178], [-1.923, 3.331, -1.178], [-3.846, 0.0, 1.178], [0.0, 6.662, 1.178], [-1.923, 3.331, 1.178], [-1.923, 1.11, 1.963], [-3.846, -2.221, 1.963], [0.0, 4.442, 1.963], [-1.923, 1.11, 4.318], [-3.846, -2.221, 4.318], [0.0, 4.442, 4.318], [0.0, 2.221, 5.104], [-1.923, -1.11, 5.104], [-3.846, 2.221, 5.104], [-0.013, 2.212, 7.459], [-3.854, 2.224, 7.464], [-1.912, 5.554, 7.468], [-3.852, -0.012, 8.207], [-1.927, 3.33, 8.246], [-5.757, 3.336, 8.294], [-3.812, -0.04, 10.548], [-1.916, 3.347, 10.606], [-5.698, -3.304, 10.693], [-1.919, 1.115, 11.333], [-5.712, 1.08, 11.333], [-3.759, -2.185, 11.534], [-2.62, 0.593, 13.843], [-3.078, 4.596, 13.851], [-0.407, 4.395, 13.93], [-5.604, -2.269, 14.463], [-4.17, 2.198, 15.463], [-2.763, 4.463, 16.488], [-5.082, -0.118, 16.666], [-0.052, 6.317, 17.561], [-2.341, 1.525, 17.488], [-1.152, 3.91, 18.615], [-4.302, 0.434, 19.725], [-3.874, 4.074, 19.632], [-0.982, 5.74, 20.769], [-1.477, 2.08, 20.706], [-4.112, 2.277, 21.811], [-5.279, -0.098, 22.851], [-2.966, 4.596, 22.914], [-0.06, 6.309, 23.918], [-2.377, 1.576, 23.92], [-1.198, 3.92, 24.967], [-4.358, 0.544, 26.052], [-3.843, 4.183, 25.952]]}}], "notes_on_the_results": {"notes": ["at hole barriers under 0.25 eV the Fermi level is inside r²SCAN's own valence band, whose holes may hold the barrier up", "the search could add or remove atoms at the chemical potentials given, as if from a reservoir, and the interface energy includes what that gained; had the two crystals been their only source, with pure elements left over, the same cells would give 0.60 J/m², or less if those elements reacted in turn"]}, "run_times": ["structure search with the learned potential PET-MAD (79 atoms): 478 s on 16 vCPUs (AMD EPYC).", "structure search with the learned potential PET-MAD (76 atoms): 370 s on 16 vCPUs (Intel Xeon).", "r²SCAN relaxation of a contact's cell in our DFT code (76 atoms): 48 s on 16 vCPUs (Intel Xeon).", "r²SCAN single point of a contact's cell in our DFT code (76 atoms): 96 s on 16 vCPUs (Intel Xeon).", "r²SCAN single point of the bulk semiconductor in our DFT code (2 atoms): 6 s on 16 vCPUs (AMD EPYC).", "r²SCAN single points of the bulk references in our DFT code (2 atoms): 4 s on 16 vCPUs (AMD EPYC).", "r²SCAN single points of the bulk references in our DFT code, 3 runs (1 to 10 atoms): 3 to 10 s each on 8 vCPUs (AMD EPYC)."]}